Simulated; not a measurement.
{"formula": "CeB6", "space_group": "Pm-3m", "property": "relaxed structure and ground state", "method": {"name": "r²SCAN", "program": "VASP 6.6.1", "in_general": "The crystal is relaxed with density functional theory in VASP, a plane-wave PAW code, using r²SCAN, a meta-GGA functional, with spin. DFT starts from a learned potential's guess (PET-MAD or PET-OMat) where that lies near the starting structure, and from the starting structure too where the guess goes far. A few collinear magnetic orders are tried wherever a moment survives, and the relaxation keeps the starting symmetry unless such an order lowers it. All this is at 0 K, for perfectly ordered crystals, without zero-point energy, spin–orbit coupling, a Hubbard U or long-range dispersion forces. VASP gives the energies, forces and stresses, and our own optimiser moves the atoms and the cell, with the stress corrected for the finite cutoff."}, "notes": ["r²SCAN leaves the 4f electron of trivalent Ce at the Fermi level, which can make an insulator a metal. A partly filled 4f shell has several states in r²SCAN, and a calculation can end in one that is up to 0.1 eV per atom above the lowest."], "caution": "Some of these results are doubtful; see the notes after them.", "values": {"volume_Å3_per_atom": 10.04, "density_g_per_cm3": 4.84, "formation_energy_eV_per_atom": -0.59, "cohesive_energy_eV_per_atom": 6.44, "band_gap_eV": 0.0, "magnetic_order": "antiferromagnetic", "net_spin_moment_μB_per_formula_unit": 0.0, "largest_atomic_spin_moment_μB": 0.94}, "structure": {"cell": {"a": 4.127}, "sites": [["Ce", "1a", 0, 0, 0], ["B", "6f", 0.1991, 0.5, 0.5]], "relaxed_in": "r²SCAN", "starting_structure": "a measured one from the Crystallography Open Database", "before_relaxation": {"space_group": "Pm-3m", "cell": {"a": 4.141}, "sites": [["Ce", "1a", 0, 0, 0], ["B", "6f", 0.2011, 0.5, 0.5]]}}, "measured": ["Measured at 298 K: a = 4.141 Å (Tanaka and Ōnuki, Acta Crystallographica B, 2002; COD 2103136). The relaxed volume is 1.0% smaller. In the measured cell, the relaxed fractional coordinates put every atom within 0.01 Å of its measured place."], "notes_on_the_results": {"notes": ["Relaxed CeB₆: space group Pm-3m, 7 atoms in the primitive cell, 10.04 Å³ per atom, 4.84 g/cm³", "Neighbours: Ce has 24 B at 3.03 Å. B has 5 B (1 at 1.64 and 4 at 1.76 Å) and 4 Ce at 3.03 Å.", "Formation energy: −0.590 eV per atom, from fcc Ce (space group Fm-3m) and α-rhombohedral B (space group R-3m).", "Magnetism: undecided, since the states that were compared may fill their orbitals differently. The results here are for the one that ends lowest, which is antiferromagnetic, with no net moment. Spins are opposed in 2/3 of the Ce–Ce pairs at 4.13 Å and in 2/3 at 5.84 Å. The spins form alternating (110) layers, 2.9 Å apart. The moments within atomic spheres, whose radii are about 0.4 of each atom's shortest bond and so grow with it, are Ce ±0.94 μB.", "This is the lowest state found from five collinear starts. On the structure relaxed from parallel spins, rougher runs with fewer k-points give the states these energies in meV per Ce, by the share of Ce–Ce pairs that are opposed: this order (2/3 at 4.11 Å), −139; 1/3 at 4.11 Å, −131; all at 4.11 Å, −42; parallel, 0. With each relaxed and with the full k-points, this state lies 140 meV per Ce below parallel spins. The list leaves out the state without moments, which lies at +44.", "In our runs on such 4f spins, the parallel order and the best opposed one mostly lie within a few meV, so a difference this large probably comes from another filling of the 4f orbitals. It isn't counted as a coupling of the spins, and the order is in doubt.", "Band gap (r²SCAN): none, so it is a metal. The density of states at the Fermi level, averaged over about 0.1 eV, is 0.33 per eV per atom."], "on_the_method": {"caveats": ["In our runs on such 4f spins, the parallel order and the best opposed one mostly lie within a few meV, so a difference this large probably comes from another filling of the 4f orbitals. It isn't counted as a coupling of the spins, and the order is in doubt."]}}, "run_times": {"this_calculation": ["VASP, r²SCAN single point, 10 runs: from 27 s (7 atoms, 500 k-points, light settings) to 8.2 min (14 atoms, 320 k-points, spin-polarised) on 4 vCPUs, summing to 30 min.", "The learned potential PET-OMat, finite-difference Hessian to precondition DFT's relaxation, 3 runs: from 8 s (7 atoms) to 12 s (14 atoms) on 4 vCPUs (AMD EPYC), summing to 30 s.", "VASP, r²SCAN relaxation (7 atoms, 250 k-points, spin-polarised, 2 steps): 88 s on 4 vCPUs (Intel Xeon).", "VASP, r²SCAN relaxation, 2 runs (14 atoms, spin-polarised): 3.3 min (320 k-points, 1 step) and 4.4 min (175 k-points, 2 steps) on 16 vCPUs.", "VASP, r²SCAN single point with band energies, 2 runs (14 atoms, 320 k-points, bands at 108 k-points, spin-polarised): 3.5 to 4.2 min each on 16 vCPUs.", "Together these used 6.3 vCPU-hours."]}}